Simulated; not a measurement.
{"formula": "Sc5As2Se", "space_group": "Pnma", "property": "orbital make-up of the electronic states", "method": {"name": "r²SCAN, with Löwdin's projections of the states", "program": "our DFT code", "known_error": "In our tests on 61 crystals, our DFT code and VASP agreed within 0.05 eV on a centre and 1 point on a share nine times in ten, but another choice of orbitals often changes a share by 10 to 60% of itself, and typically moves a centre by 0.1 eV, or by 0.3 for an early metal's d and 0.7 for a metal's p."}, "notes": ["Our DFT code projects the states on free atoms' orbitals, made orthogonal by Löwdin's method, and our own script averages over energy, so counts and shares are approximate.", "A shell's centre is the mean energy of the middle 80% of its filled states, over all its element's atoms, and its marks are the means around their 10% and 90% points. Its count includes its share of the bonds, so a formally empty shell has one too.", "Energies are from the Fermi level, and states are counted down to −17 eV. A shell may have gaps between its marks, so its centre is a mean and needn't be a level. Weight in a distant band can pull a mark far out, and the centre too.", "Densities of states are of both spins, and are converged to about 5%, except beside narrow peaks and in dips. Those at the Fermi level are averaged over about 0.1 eV, so beside a steep edge they take in its tail.", "The rest of the states lies in shells that aren't named, such as most elements' outer s, or in no orbital, as between the atoms. Most metals' empty p shells aren't projected on, so their neighbours' counts and shares take in part of that weight.", "The d shell of Sc is wide enough to take in part of the neighbours' states, so its weight in the filled states and at the Fermi level can be too high.", "These states are calculated without spin–orbit coupling, which would split Se 4p."], "structure": {"cell": {"a": 10.726, "b": 8.114, "c": 7.215}, "sites": [["Sc", "4c", 0.0025, 0.25, 0.0267], ["Sc", "4c", 0.2204, 0.25, 0.3414], ["Sc", "4c", 0.2936, 0.25, 0.85], ["Sc", "8d", 0.0704, 0.0542, 0.6914], ["As", "8d", 0.1729, 0.5078, 0.0664], ["Se", "4c", 0.4822, 0.25, 0.0852]], "relaxed_in": "r²SCAN", "starting_structure": "a calculated one from the Alexandria database"}, "values": {"filled_shells": {"Sc 3d": {"electrons_per_atom": 2.0, "centre_eV": -1.9, "lower_mark_eV": -6.6, "upper_mark_eV": -0.2}, "As 4s": {"electrons_per_atom": 1.6, "centre_eV": -11.63, "lower_mark_eV": -12.1, "upper_mark_eV": -10.7}, "As 4p": {"electrons_per_atom": 4.1, "centre_eV": -3.6, "lower_mark_eV": -5.1, "upper_mark_eV": -2.6}, "Se 4p": {"electrons_per_atom": 4.6, "centre_eV": -5.54, "lower_mark_eV": -6.2, "upper_mark_eV": -3.9}}, "states_at_the_fermi_level_per_eV_per_atom": 0.65, "mean_states_per_eV_per_atom_in_ranges_from_the_fermi_level": {"−1.5 to 0 eV": 0.58, "−0.3 to 0 eV": 0.69, "0 to 0.3 eV": 0.63, "0 to 1.5 eV": 0.76}, "shares_at_the_fermi_level_percent": {"Sc 3d": 88, "As 4p": 2, "Se 4p": 1, "the rest": 9}, "states_at_the_fermi_level_per_eV_per_atom_of_its_element": {"Sc 3d": 0.91, "As 4s": 0.005, "As 4p": 0.061, "Se 4p": 0.042}}, "ground_state": {"method": "r²SCAN", "program": "our DFT code", "energy_above_hull_meV_per_atom": 32, "magnetic_order": "none"}, "notes_on_the_results": {"notes": ["Within 1.5 eV of the Fermi level the density of states, per eV and atom and averaged over about 0.1 eV, is highest (0.95) at +0.90 eV. Unaveraged, it is under 0.002, as in a gap or a very light band, from about −2.08 to −1.33 eV."]}, "run_times": {"this_property": ["Our DFT code, r²SCAN single point with density of states (32 atoms, 100 k-points, 432-point k-mesh for the density of states): 2.5 min on 16 vCPUs (AMD EPYC)."]}}